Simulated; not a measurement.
{"formula": "K2SiSeS2", "space_group": "C2/m", "property": "Bader charges", "method": {"name": "r²SCAN+rVV10, with Bader's analysis of the density", "program": "our DFT code", "known_error": "In our tests on over 100 crystals, our DFT code's and VASP's mean charges of an element differed by 0.01 e in the median, and by about 0.3 e at most, in perchlorates, where our DFT code's match a calculation with all the electrons."}, "notes": ["A Bader charge is not an oxidation state: in a salt it's usually smaller, and in an alloy it also counts how the atoms share the space.", "Our own script averages the atoms' charges, and gives any maximum of the density on a bond between two like atoms of a non-metal or metalloid to those atoms.", "The remaining notes are on the crystal's structure and ground state.", "The gap in r²SCAN+rVV10 is typically 20 to 30% too narrow, by our tests."], "values": {"mean_charges_e": {"K": 0.83, "Si": 2.57, "Se": -1.33, "S": -1.45}, "mean_basin_volumes_Å3": {"K": 21.9, "Si": 6.6, "Se": 42.6, "S": 36.2}}, "structure": {"cell": {"a": 12.984, "b": 6.672, "c": 9.38, "beta": 125.49}, "sites": [["K", "4i", 0.079, 0, 0.3668], ["K", "4i", 0.2978, 0, 0.1752], ["Si", "4i", 0.3818, 0, 0.8201], ["Se", "4i", 0.3892, 0, 0.5897], ["S", "4g", 0, 0.2564, 0], ["S", "4i", 0.2058, 0, 0.7765]], "relaxed_in": "r²SCAN+rVV10", "starting_structure": "a calculated one from the Open Quantum Materials Database"}, "ground_state": {"method": "r²SCAN+rVV10", "program": "our DFT code", "energy_above_hull_meV_per_atom": 0, "magnetic_order": "none"}, "run_times": {"this_property": ["Our DFT code, r²SCAN+rVV10 single point with Bader charges (12 atoms, 120 k-points): 11 s on 16 vCPUs (Intel Xeon)."]}}